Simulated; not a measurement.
{"formula": "YRhZn11", "space_group": "C2/m", "property": "electric field gradients and quadrupole couplings", "method": {"name": "r²SCAN", "program": "dft", "known_error": "In our tests on 74 crystals, 83 quadrupole couplings of various elements lay typically 10% from the measured ones, and within 25% four times in five, though small ones can be far off."}, "notes": ["The gradients are for atoms at rest. Vzz is the tensor's principal value of largest size. A coupling is the size of eQVzz/h, for the isotope's tabulated quadrupole moment Q (Stone, IAEA, INDC(NDS)-0833, 2021). A site's number counts its element's sites in the structure's order."], "caution": "Some of these results are doubtful; see the notes after them.", "structure": {"cell": {"a": 5.072, "b": 12.521, "c": 6.67, "beta": 111.56}, "sites": [["Y", "2a", 0, 0, 0], ["Rh", "2c", 0, 0, 0.5], ["Zn", "2d", 0, 0.5, 0.5], ["Zn", "4e", 0.25, 0.25, 0], ["Zn", "8j", 0.1093, 0.3906, 0.2177], ["Zn", "8j", 0.1592, 0.1747, 0.356]], "relaxed_in": "r²SCAN", "starting_structure": "a calculated one from the Alexandria database"}, "values": {"sites": {"Y": {"Vzz_1e21_V_per_m2": -4.39, "asymmetry": 0.15}, "Rh": {"Vzz_1e21_V_per_m2": -1.35, "asymmetry": 0.01}, "Zn1": {"Vzz_1e21_V_per_m2": -7.1, "asymmetry": 0.56, "Vzz_axis": "along a (towards a neighbouring Rh)", "isotope": "67Zn", "quadrupole_coupling_size_MHz": 20.9, "highest_NQR_line_MHz": 5.96}, "Zn2": {"Vzz_1e21_V_per_m2": -1.3, "asymmetry": 0.93, "Vzz_axis": "at 82° to its shortest bond (to Zn)", "isotope": "67Zn", "quadrupole_coupling_size_MHz": 3.82, "highest_NQR_line_MHz": 1.02}, "Zn3": {"Vzz_1e21_V_per_m2": -4.16, "asymmetry": 0.68, "Vzz_axis": "towards a neighbouring Rh", "isotope": "67Zn", "quadrupole_coupling_size_MHz": 12.3, "highest_NQR_line_MHz": 3.43}, "Zn4": {"Vzz_1e21_V_per_m2": 3.78, "asymmetry": 0.89, "Vzz_axis": "at 83° to its shortest bond (to Zn)", "isotope": "67Zn", "quadrupole_coupling_size_MHz": 11.1, "highest_NQR_line_MHz": 3.0}}}, "ground_state": {"method": "r²SCAN", "program": "dft", "energy_above_hull_meV_per_atom": 32, "magnetic_order": "none"}, "notes_on_the_results": {"notes": ["At Y and Rh, a coarser mesh of k-points may change the gradient by up to a quarter, or by 0.04 × 10²¹ V/m² where it is small.", "Where the asymmetry is near 1, Vzz's sign and axis say little."]}, "run_times": {"this_property": ["r²SCAN single point with electric field gradients, 2 runs (13 atoms): 18 s (450 k-points) and 32 s (1,120 k-points) on 16 vCPUs (AMD EPYC)."]}}